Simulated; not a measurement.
{"formula": "RbMnPuSe3", "space_group": "P2_1/m", "property": "Bader charges", "method": {"name": "r²SCAN+rVV10, with Bader's analysis of the density", "program": "our DFT code", "known_error": "In our tests on over 100 crystals, our DFT code's and VASP's mean charges of an element differed by 0.01 e in the median, and by about 0.3 e at most, in perchlorates, where our DFT code's match a calculation with all the electrons."}, "notes": ["Sites are numbered by element in the order of the structure's list, and are given only where an element's atoms differ by 0.05 e or more.", "A Bader charge is not an oxidation state: in a salt it's usually smaller, and in an alloy it also counts how the atoms share the space.", "Our own script averages the atoms' charges, and gives any maximum of the density on a bond between two like atoms of a non-metal or metalloid to those atoms.", "The values leave out spin–orbit coupling.", "The remaining notes are on the crystal's structure and ground state.", "A partly filled 5f shell has several states in r²SCAN, and a calculation can end in one that is up to 0.1 eV per atom above the lowest, with another gap and another ranking of the magnetic orders.", "r²SCAN puts the filled 5f levels of plutonium too high and the empty ones too low, so the real gap may be much wider than r²SCAN's.", "r²SCAN+rVV10 can choose the wrong magnetic order, or give one to a crystal that really has none."], "caution": "The crystal's structure or ground state is in some doubt; see the notes after the results.", "structure": {"cell": {"a": 9.216, "b": 4.276, "c": 9.8, "beta": 107.14}, "sites": [["Rb", "2e", 0.2063, 0.25, 0.2365], ["Mn", "2e", 0.0808, 0.25, 0.601], ["Pu", "2e", 0.6719, 0.25, 0.1436], ["Se", "2e", 0.1123, 0.25, 0.8604], ["Se", "2e", 0.5349, 0.25, 0.839], ["Se", "2e", 0.8024, 0.25, 0.4662]], "relaxed_in": "r²SCAN+rVV10", "starting_structure": "a calculated one from the Alexandria database"}, "values": {"mean_charges_e": {"Rb": 0.82, "Mn": 1.0, "Pu": 1.73, "Se": -1.18}, "charges_of_unlike_sites_e": {"Se1": -1.19, "Se2": -1.2, "Se3": -1.15}, "mean_basin_volumes_Å3": {"Rb": 28.4, "Mn": 14.2, "Pu": 21.5, "Se": 37.7}}, "ground_state": {"method": "r²SCAN+rVV10", "program": "our DFT code", "energy_above_hull_meV_per_atom": 21, "magnetic_order": "antiferromagnetic"}, "notes_on_the_results": {"notes": ["The basins leave out 4% of the cell, where the density is under 0.001 electrons per bohr³.", "The remaining notes are on the crystal's structure and ground state.", "The ground state's moments on plutonium are the spins alone, without the orbital moments that spin–orbit coupling brings. The real moments on plutonium, and their order, may be quite different, or they may vanish.", "The ground state's band edges weren't searched for again with spin–orbit coupling, so its gap with that may be too wide."]}, "run_times": {"this_property": ["Our DFT code, r²SCAN+rVV10 single point with Bader charges (24 atoms, 60 k-points, spin-polarised): 8.0 min on 16 vCPUs (Intel Xeon)."]}}